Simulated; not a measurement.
{"formula": "Rb4DyHo3Se8", "space_group": "R-3m", "property": "refractive index and optical absorption", "method": {"name": "r²SCAN+rVV10 by independent particles, moved to HSE06's gap, without excitons, local fields, phonons or spin–orbit coupling", "program": "our DFT code", "known_error": "We have no test with 4f electrons held in the core, and in our tests on 54 other crystals with direct gaps over 1.2 eV, it missed the refractive index measured below the gap by 3% on average."}, "notes": ["The 4f electrons of Dy and Ho are held in the core, so every transition from or to them is missing, and the real crystal can absorb light below these onsets.", "The onsets share the error of HSE06's gap. In our tests on six semiconductors with 4f electrons in the core, HSE06's gap was narrower than the measured one, mostly an edge of absorption, by 0.35 eV on average and by up to 0.6.", "The remaining notes are on the crystal's structure and ground state.", "Dy and Ho are calculated as trivalent, with their 4f electrons held in the core, so those moments and levels are left out. Their PAW files are pslibrary's, regenerated with an added f projector that was set by agreement with VASP.", "The gap in r²SCAN+rVV10 is usually too narrow, but the 4f levels that are left out, above all Pr's and Tb's, can really lie inside a wide gap, and make the real one narrower still."], "structure": {"cell": {"a": 8.346, "c": 23.671}, "sites": [["Rb", "3a", 0, 0, 0], ["Rb", "9e", 0.5, 0, 0], ["Dy", "3b", 0, 0, 0.5], ["Ho", "9d", 0.5, 0, 0.5], ["Se", "6c", 0, 0, 0.2321], ["Se", "18h", 0.1662, 0.8338, 0.1011]], "relaxed_in": "r²SCAN+rVV10", "starting_structure": "a calculated one from the Alexandria database"}, "values": {"refractive_index_at_long_wavelengths": 2.27, "electronic_permittivity": 5.16, "refractive_index_at_589_nm": 2.41, "refractive_index_at_589_nm_by_polarisation": {"across c": 2.46, "along c": 2.32}, "birefringence_at_long_wavelengths": 0.104, "birefringence_at_589_nm": 0.144, "abbe_number": null, "onset_of_direct_absorption_at_1_per_μm_eV": 3.49, "onset_above_band_gap_eV": 0.78, "onset_of_direct_absorption_at_10_per_μm_eV": 3.56, "direct_absorption_at_589_nm_per_μm": 0, "efficiency_of_an_ideal_solar_cell_0.5_μm_thick_by_direct_absorption_percent": 1.0}, "ground_state": {"method": "r²SCAN+rVV10", "program": "our DFT code", "energy_above_hull_meV_per_atom": 0, "magnetic_order_without_4f_moments": "none"}, "notes_on_the_results": {"notes": ["Every transition is moved up by 0.47 eV, which makes the least direct gap 2.71 eV, as in HSE06. That is also its band gap. The calculated cell is nearly 4 copies of a smaller one, whose bands it folds together, so the least direct gap here may be an indirect gap of that smaller cell.", "The transition across r²SCAN+rVV10's least direct gap, at Γ in this cell's folded zone, is forbidden or nearly so: its Kane energy 2|p|²/m is under 0.01 eV. The first transition at that point whose mean Kane energy is 1 eV or more lies 0.80 eV higher.", "Direct absorption that is under 1 per μm, but can still matter in a thick piece, begins at the least direct gap of 2.71 eV.", "The polarisations' onsets lie close together: their spread, from where one reaches 1 per μm to where all do, is 0.03 eV.", "Up to 10 eV, the mean ε₂, smoothed by 0.1 eV, has peaks of 9.0 at 4.1 eV, 7.9 at 6.5 eV, 7.8 at 7.3 eV and 3.6 at 9.4 eV.", "The mean index rises by 0.1252 from 656 to 486 nm, for an Abbe number of 11.3, which doesn't count, since the crystal absorbs at or near those wavelengths.", "Sunlight (AM1.5G) offers 3.9 mA/cm² above the band gap of 2.71 eV, of which a film 500 nm thick on a mirror, with no reflection at its front, absorbs 0.5. With only the radiative loss of a perfect absorber with that gap, a film's efficiency would be 1.0%."]}, "run_times": {"this_property": ["Our DFT code, HSE06 single point with band energies (16 atoms, 25 k-points, bands at 2 k-points): 1.7 min on 16 vCPUs (AMD EPYC).", "Our DFT code, r²SCAN+rVV10 single point with independent-particle optics (16 atoms, 50 k-points, 208 bands, k·p interpolation between the k-points): 73 s on 4 vCPUs (AMD EPYC).", "Our DFT code, r²SCAN+rVV10 single point with independent-particle optics (16 atoms, 50 k-points, 1 k-point for the optics, 51 empty bands): 28 s on 4 vCPUs (AMD EPYC).", "Together these used 34 vCPU-minutes."]}}